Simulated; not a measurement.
{"formula": "Sc2Cu2Ga", "space_group": "Immm", "property": "relaxed structure and formation energy", "method": {"name": "r²SCAN", "program": "dft", "known_error": "On alloys and other crystals with few anions or none in our tests, it missed measured formation enthalpies by 0.05 eV per atom and volumes by 1.5% on average. Its competing phases and elements may have used any of our builds. Put on one zero, their energies agreed within 0.13 meV per atom in nine of ten, but about one magnetic run in fifty ended in another state."}, "notes": ["A learned potential took the relaxation's first steps, and DFT finished it. No distortion of lower symmetry was looked for, except any that an order of spins or orbitals brings, so the crystal may be unstable against one.", "The hull is built from a list of measured and predicted phases of these elements, in the same method. Most of those were relaxed by a learned potential and then loosely by DFT, which in a few left the potential's cell as it was.", "In our tests the cohesive energies of 22 transition metals missed by 0.4 eV per atom on average, and a compound carries its elements' errors in proportion.", "The states at the Fermi level are averaged over about 0.1 eV.", "The formation energy is relative to hcp Sc (ferromagnetic in r²SCAN, unlike the real metal; the moments lower that metal by about 40 meV per Sc atom), fcc Cu and α-Ga."], "caution": "Some of these results are doubtful; see the notes after them.", "structure": {"cell": {"a": 4.081, "b": 5.145, "c": 8.014}, "sites": [["Sc", "4i", 0, 0, 0.3001], ["Cu", "4g", 0, 0.2681, 0], ["Ga", "2b", 0, 0.5, 0.5]], "relaxed_in": "r²SCAN", "before_relaxation": {"source": "a calculated one from the Alexandria database", "space_group": "Immm", "cell": {"a": 4.104, "b": 5.276, "c": 7.938}, "sites": [["Sc", "4i", 0, 0, 0.2995], ["Cu", "4g", 0, 0.2718, 0], ["Ga", "2b", 0, 0.5, 0.5]]}}, "values": {"formation_energy_eV_per_atom": -0.403, "energy_above_hull_meV_per_atom": 42, "cohesive_energy_eV_per_atom": 4.14, "band_gap_eV": 0.0, "states_at_fermi_level_per_eV_per_atom": 0.69, "unenhanced_sommerfeld_coefficient_mJ_per_K2_per_mol_of_atoms": 1.63, "density_g_per_cm3": 5.66, "volume_Å3_per_atom": 16.82, "magnetic_order": "ferromagnetic", "kind_of_order_is_decided_in_this_method": false, "net_moment_μB_per_formula_unit": 0.61, "dimensions_of_bonding": 3, "is_polar": false, "nearest_neighbours_Å": {"Cu–Cu": 2.39, "Cu–Ga": 2.46, "Sc–Cu": 2.77}, "neighbours": {"Sc": "6 Cu (2 at 2.77 and 4 at 2.86 Å), 4 Ga (2 at 3.03 and 2 at 3.15 Å) and 5 Sc (1 at 3.20 and 4 at 3.38 Å)", "Cu": "2 Cu at 2.39 and 2.76 Å, 2 Ga at 2.46 Å and 6 Sc (2 at 2.77 and 4 at 2.86 Å)", "Ga": "4 Cu at 2.46 Å and 8 Sc (4 at 3.03 and 4 at 3.15 Å) [distorted icosahedron]"}, "lowest_mixture_of_other_formulas": [{"formula": "ScCuGa", "space_group": "Imm2", "share_of_atoms": 0.6, "formation_energy_eV_per_atom": -0.561, "structure_is_from": "Alexandria"}, {"formula": "ScCu", "space_group": "Pm-3m", "share_of_atoms": 0.4, "formation_energy_eV_per_atom": -0.27, "structure_is_from": "the Materials Project"}], "energy_above_that_mixture_meV_per_atom": 42}, "notes_on_the_results": {"notes": ["Another structure of this formula, one built by analogy with a form of Sc₂Cu₂In, in space group P4/mbm, lies 6 meV per atom above the crystal.", "The magnetic order is undecided, since the lowest states are too close to rank with confidence. DFT often gives a metal weak moments that the real one lacks, so this one's may not be real."]}, "run_times": {"relaxation_and_ground_state": ["The learned potential PET-MAD, first guess at the structure, which DFT may not use (5 atoms): 11 s on 4 vCPUs (AMD EPYC).", "r²SCAN single point, 10 runs: from 8 s (5 atoms, 432 k-points, light settings) to 62 s (10 atoms, 216 k-points, spin-polarised, light settings) on 4 vCPUs (Intel Xeon), summing to 4.5 min.", "r²SCAN single point, 6 runs (10 atoms, spin-polarised, light settings): from 10 s to 42 s (both of those: 240 k-points) on 16 vCPUs, summing to 2.4 min.", "r²SCAN relaxation, 2 runs (5 atoms): 15 s (1,080 k-points, 4 steps) and 17 s (576 k-points, spin-polarised, 6 steps) on 16 vCPUs (Intel Xeon).", "r²SCAN single point with band energies (5 atoms, 1,080 k-points, bands at 408 k-points, spin-polarised): 27 s on 16 vCPUs (Intel Xeon).", "Together these used 73 vCPU-minutes."]}}